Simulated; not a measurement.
{"property": "adsorption energy beyond DFT", "adsorbate": "TiCl4", "adsorbate_name": "titanium tetrachloride", "adsorbate_formula": "Cl4Ti", "surface": "bare wurtzite ZnO(10-10)", "series": ["Adsorption of the compounds MCl4 on bare wurtzite ZnO(10-10), changing the central atom M", "Adsorption of TiCl4 on the bare nonpolar faces of hexagonal semiconductors, changing the compound", "Adsorption of TiCl4 on bare oxides, changing the oxide", "Adsorption of TiCl4 on wurtzite ZnO(10-10), changing how the surface is ended"], "definition": "The energy of the slab with one adsorbate, less those of the relaxed clean slab and the free adsorbate, so that a negative one means binding. It has no zero-point, thermal or spin–orbit term.", "slab": "The slab was cut from the bulk crystal, with 4 bilayers, of which the lowest 2 are held. Its back is bare and relaxed. Its cell has 64 Zn and 64 O, and one adsorbate on one side, which is 0.75 per nm².", "structures": "A value beyond DFT is from single points on r²SCAN+rVV10's lattice and structures, and not at its own minimum. The structure with the adsorbate is the lowest found in which it stays whole, from poses that learned potentials proposed. Its Ti is bonded to 2 O of the surface; 4 of its Cl are each bonded to 1 Zn of the surface.", "methods": {"RPA": "Exact exchange and the RPA's correlation on PBEsol's orbitals, with PAW, cutoffs of 570 eV for the orbitals and 200 eV for the response, and the DFT code's own corrections for that cutoff and for the mesh. It takes the whole slab, without spin, in a cell 22 Å high, with the Γ point, and the free adsorbate in a box. rSE adds renormalised single excitations.", "the functionals": "Plane-wave PAW DFT, with a dipole correction and Gaussian smearing of 0.01 eV, extrapolated to none. r²SCAN+rVV10 relaxed the slabs at a cutoff of 570 eV with the Γ point. rev-vdW-DF2, RPBE-D3, HSE06-D3 and ωB97M-V are self-consistent single points on those structures, at 510 eV (570 for ωB97M-V). D3 is the dftd3 library's, with zero damping for RPBE and Becke–Johnson damping for HSE06. The free adsorbate is in a box, at Γ. The DFT code's cutoffs are the middle of a smooth edge, and its single points have its search for lower electronic states. The slab's runs have no spin, and that with the adsorbate was tested for a magnetic state."}, "known_errors": {"beyond DFT": "This sort of face and adsorbate is unchecked against measurements. Against 25 measured energies of small molecules on bare MgO, TiO₂ and ZnO, RPA+rSE erred by 0.15 eV (24%) on average, nearly all by binding too strongly, which met our marks; RPA erred by 0.09 eV (15%) on average, which met our marks; r²SCAN+rVV10 erred by 0.12 eV (20%) in the same cases. rSE can overshoot in bonds to a metal with an empty d shell, as it did by 0.23 eV (29%) against 13 measurements on TiO₂. In 76 adsorptions on covalent faces, mostly weak ones (with a median of 0.4 eV), correcting a cluster to CCSD(T) moved RPA+rSE by 0.03 eV (6%) on average, and the RPA alone lay 0.09 eV (17%) from the result. In tests of convergence alone, a finer mesh or a higher response cutoff moved the RPA by 0.01 eV (1%) on average.", "the functionals": "Against 25 measured energies of small molecules on bare MgO, TiO₂ and ZnO, r²SCAN+rVV10 passed our check. It missed them by 0.12 eV on average (20% of their mean), always binding too strongly, and changes between like cases by 0.08 eV (23%). The other methods' errors in the energies were 9% in rev-vdW-DF2, 17% in RPBE-D3, 24% in HSE06-D3 and 19% in ωB97M-V. None of those adsorbates had Cl or Ti, so this case counts as unchecked. In 76 adsorptions of molecules on silicon and, less often, its oxide and nitride, mostly weak ones, the mean differences from our values corrected to CCSD(T) were 8% (0.05 eV) for r²SCAN+rVV10, 10% for rev-vdW-DF2, 12% for ωB97M-V, 15% for RPBE-D3 and 17% for HSE06-D3. In 70 random cases, two searches that were at least as thorough as this one differed by over 0.05 eV in five (by up to 1.2 eV, or about 50%), and in a sixth only one of them found a minimum with the molecule whole. So a lower structure is missed in a few per cent or more. In 25 cases, 1.3 to 2 times the area moved the energy by 0.02 eV on average (1%), and 0.19 at most. In 27 cases on nine crystalline faces, a slab half as thick again moved it by 0.01 eV on average (1%) and 0.08 at most, but on rutile TiO₂(110) the thickness moved it by up to 0.3 eV (12%)."}, "notes": ["In r²SCAN+rVV10 the search also met a lower product of a reaction, so the whole adsorbate is at best metastable."], "adsorption_energy_eV": {"RPA+rSE": -3.63, "RPA": -2.9, "r²SCAN+rVV10": -3.33, "rev-vdW-DF2": -2.79, "RPBE-D3": -2.83, "HSE06-D3": -3.5, "ωB97M-V": -3.4}, "agreement": "All the methods agree on the sign.", "parts_of_RPA+rSE_eV": {"without_correlation": -1.35, "RPA_correlation": -1.55, "single_excitations": -0.73}, "structure": {"about": "In Å, from the slab's nearest atom, with z along the outward normal.", "cell_ang": [[12.903, 0.0, 0.0], [0.0, 10.392, 0.0], [0.0, 0.0, 30.0]], "adsorbate": ["Ti 1.30 0.16 1.34", "Cl 2.85 -1.53 2.36", "Cl -0.26 -1.53 2.36", "Cl 2.86 1.94 2.12", "Cl -0.26 1.94 2.12"], "nearest_atoms_of_the_slab": ["O 0.00 0.00 0.00", "O 2.60 0.00 0.00", "Zn -0.30 -2.09 0.14", "Zn 2.90 -2.09 0.14", "Zn 2.90 3.30 0.22", "Zn -0.30 3.30 0.22", "Zn 1.30 0.86 -1.27", "O 1.30 2.69 -0.82", "O 4.46 2.54 -0.77", "O -1.86 2.54 -0.77", "Zn 4.47 0.60 -0.63", "Zn -1.88 0.60 -0.63", "O 1.30 -2.65 -0.76", "O -1.89 -2.62 -0.76", "O 4.49 -2.62 -0.76", "O 2.92 5.17 0.15", "O -0.32 5.17 0.15"]}, "run_times": ["the RPA on PBEsol's orbitals, in the DFT code (133 atoms): 75 s on one H100.", "the RPA on PBEsol's orbitals, in the DFT code (128 atoms): 64 s on one H200.", "the RPA on PBEsol's orbitals, for the free adsorbate, in the DFT code (5 atoms): 21 s on one H200."]}